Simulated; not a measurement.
{"formula": "VCuSn2", "space_group": "P4/nmm", "property": "electric field gradients and quadrupole couplings", "method": {"name": "r²SCAN", "program": "dft", "known_error": "In our tests on 74 crystals, none a known magnet or with a U, 83 quadrupole couplings lay typically 10% from the measured ones, but small ones can be far off, and in four salts with nearly degenerate d orbitals Fe's Mössbauer splittings were mostly 1.6 to 3 times too large."}, "notes": ["The gradients are for atoms at rest. Vzz is the tensor's principal value of largest size. A coupling is the size of eQVzz/h, for the isotope's tabulated quadrupole moment Q (Stone, IAEA, INDC(NDS)-0833, 2021). A site's number counts its element's sites in the structure's order.", "Spin–orbit coupling is left out, which can move the gradients at and beside Sn. In our tests it moved some heavy elements' by next to nothing, and Bi's in Bi₂Se₃ by over half.", "The gradients are those of the magnetic state, whose order, uneven filling of the orbitals or slight distortion can give a site a gradient or an asymmetry that the structure's symmetry forbids. Where it makes a site's atoms differ, the largest is given. An NQR line leaves out the hyperfine field of that order, which would split it.", "The remaining notes are on the crystal's structure and ground state.", "r²SCAN puts grey tin, the reference for Sn, about 0.1 eV per atom too far below white tin, the metal (against the real difference in Mehl et al., arXiv:2010.07168). So a metal's formation energy can be about 0.1 eV too high for each Sn atom, as our fit to measured intermetallics also finds, with a wide scatter. That changes its energy above the hull only where elemental Sn is a competing phase.", "r²SCAN can give a metal moments that are too large, or that the real one lacks, and can choose the wrong order."], "caution": "Some of these results are doubtful; see the notes after them.", "structure": {"origin_choice": 2, "cell": {"a": 4.121, "c": 8.777}, "sites": [["V", "2c", 0.25, 0.25, 0.2533], ["Cu", "2a", 0.75, 0.25, 0], ["Sn", "2b", 0.75, 0.25, 0.5], ["Sn", "2c", 0.25, 0.25, 0.8174]], "relaxed_in": "r²SCAN", "starting_structure": "a guess, made by putting other elements into a structure that a learned potential had relaxed, and scaling its cell"}, "values": {"sites": {"V": {"Vzz_1e21_V_per_m2": 1.52, "asymmetry": 0.29, "isotope": "51V", "quadrupole_coupling_size_MHz": 1.91, "highest_NQR_line_MHz": 0.406}, "Cu": {"Vzz_1e21_V_per_m2": -0.28, "asymmetry": 0.02, "Vzz_axis": "along c", "isotope": "63Cu", "quadrupole_coupling_size_MHz": 1.49, "highest_NQR_line_MHz": 0.744}, "Sn1": {"Vzz_1e21_V_per_m2": -5.13, "asymmetry": 0.56}, "Sn2": {"Vzz_1e21_V_per_m2": 12.9, "asymmetry": 0.12}}}, "ground_state": {"method": "r²SCAN", "program": "dft", "energy_above_hull_meV_per_atom": 178, "magnetic_order": "antiferromagnetic"}, "notes_on_the_results": {"notes": ["At Cu, a coarser mesh of k-points changes the gradient by 8%.", "By Löwdin's projections, Cu's d orbitals hold 9.75 electrons, and dxy + dx²−y² − (dxz + dyz)/2 − dz² is +0.01, with z along the axis of Vzz. These counts move charge from anions to cations, so they compare only between sites with like neighbours, and to about 0.03 electron. A positive imbalance makes Vzz more positive, but uneven p orbitals, which aren't counted, often outweigh it.", "At V, Sn1 and Sn2, a coarser mesh of k-points may change the gradient by up to a quarter, or by 0.04 × 10²¹ V/m² where it is small.", "The remaining notes are on the crystal's structure and ground state.", "In its magnetic order, a distortion strains the crystal by up to 2.2% and shifts atoms by up to 0.09 Å, which is averaged out in the structure that is given."]}, "run_times": {"this_property": ["r²SCAN single point with electric field gradients, 2 runs (16 atoms, spin-polarised): 31 s (300 k-points) and 73 s (660 k-points) on 16 vCPUs (AMD EPYC).", "r²SCAN single point (16 atoms, 288 k-points, spin-polarised): 54 s on 16 vCPUs (AMD EPYC).", "Together these used 42 vCPU-minutes."]}}